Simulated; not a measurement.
{"formula": "C9H6Cl2N2S", "space_group": "P2_1/c", "property": "orbital make-up of the electronic states", "method": {"name": "r²SCAN+rVV10, with Löwdin's projections of the states", "program": "our DFT code", "known_error": "In our tests on 61 crystals, our DFT code and VASP agreed within 0.05 eV on a centre and 1 point on a share nine times in ten, but another choice of orbitals often changes a share by 10 to 60% of itself, and typically moves a centre by 0.1 eV, or by 0.3 for an early metal's d and 0.7 for a metal's p."}, "notes": ["Our DFT code projects the states on free atoms' orbitals, made orthogonal by Löwdin's method, and our own script averages over energy, so counts and shares are approximate.", "A shell's centre is the mean energy of the middle 80% of its filled states, over all its element's atoms, and its marks are the means around their 10% and 90% points. Its count includes its share of the bonds, so a formally empty shell has one too.", "Energies are from the valence-band top, and states are counted down to −12 eV. A shell may have gaps between its marks, so its centre is a mean and needn't be a level. Weight in a distant band can pull a mark far out, and the centre too.", "The shares of the highest filled and the lowest empty state are means over any states that are degenerate with them. Those within 0.3 eV can differ, since a flatter band nearby can outweigh that state.", "The rest of the states lies in shells that aren't named, such as most elements' outer s, or in no orbital, as between the atoms.", "The remaining notes are on the crystal's structure and ground state.", "In a crystal of molecules, the gap in r²SCAN+rVV10 was typically 35 to 45% narrower than by G₀W₀ in our tests."], "caution": "Some of these results are doubtful; see the notes after them.", "structure": {"cell": {"a": 12.903, "b": 9.922, "c": 7.487, "beta": 91.96}, "sites": [["C", "4e", 0.0207, 0.1981, 0.1015], ["C", "4e", 0.0593, 0.6201, 0.3467], ["C", "4e", 0.097, 0.6404, 0.8862], ["C", "4e", 0.2393, 0.0211, 0.38], ["C", "4e", 0.2821, 0.506, 0.7146], ["C", "4e", 0.301, 0.0911, 0.5069], ["C", "4e", 0.3819, 0.0338, 0.1766], ["C", "4e", 0.4009, 0.132, 0.4715], ["C", "4e", 0.4404, 0.1028, 0.3061], ["H", "4e", 0.0596, 0.5145, 0.3125], ["H", "4e", 0.0984, 0.1616, 0.08], ["H", "4e", 0.0917, 0.05, 0.4857], ["H", "4e", 0.2352, 0.5578, 0.6131], ["H", "4e", 0.4124, 0.0128, 0.0467], ["H", "4e", 0.4477, 0.1837, 0.5723], ["N", "4e", -0.0004, 0.6672, 0.919], ["N", "4e", 0.1388, 0.5172, 0.9184], ["S", "4e", 0.1677, 0.7192, 0.3193], ["Cl", "4e", 0.2538, 0.1254, 0.7159], ["Cl", "4e", 0.4349, 0.6566, 0.2381]], "relaxed_in": "r²SCAN+rVV10", "starting_structure": "a measured one from the Crystallography Open Database"}, "values": {"filled_shells": {"C 2p": {"electrons_per_atom": 2.7, "centre_eV": -5.77, "lower_mark_eV": -10.3, "upper_mark_eV": -1.5}, "H 1s": {"electrons_per_atom": 0.6, "centre_eV": -7.08, "lower_mark_eV": -10.6, "upper_mark_eV": -4.5}, "N 2p": {"electrons_per_atom": 3.7, "centre_eV": -5.37, "lower_mark_eV": -10.5, "upper_mark_eV": -1.1}, "S 3p": {"electrons_per_atom": 3.8, "centre_eV": -4.0, "lower_mark_eV": -8.2, "upper_mark_eV": -1.7}, "Cl 3p": {"electrons_per_atom": 5.1, "centre_eV": -4.11, "lower_mark_eV": -7.4, "upper_mark_eV": -2.3}}, "shares_within_0.3_eV_of_the_valence_band_top_percent": {"C 2p": 50, "N 2p": 35, "S 3p": 9, "Cl 3p": 3, "the rest": 2}, "shares_within_0.3_eV_of_the_conduction_band_bottom_percent": {"C 2p": 83, "Cl 3p": 2, "S 3p": 2, "N 2p": 1, "H 1s": 1, "the rest": 11}, "shares_of_the_highest_filled_state_percent": {"C 2p": 51, "N 2p": 37, "S 3p": 7, "Cl 3p": 3, "the rest": 2}, "shares_of_the_lowest_empty_state_percent": {"C 2p": 83, "S 3p": 2, "Cl 3p": 2, "N 2p": 1, "H 1s": 1, "the rest": 12}}, "ground_state": {"method": "r²SCAN+rVV10", "program": "our DFT code", "energy_above_hull_meV_per_atom": 315, "magnetic_order": "none"}, "notes_on_the_results": {"notes": ["What a shell has below the lowest energy that is counted, as in the 2s bands of N, O and F, is left out, so its count can be short. That limit may run through a band here, so the marks and centres of C 2p, H 1s and N 2p may depend on it.", "The remaining notes are on the crystal's structure and ground state.", "Its volume ends 6% smaller than in the measured structure from which it began. The calculation leaves out thermal and zero-point expansion."]}, "run_times": {"this_property": ["Our DFT code, r²SCAN+rVV10 single point with density of states (80 atoms, 36 k-points, 240-point k-mesh for the density of states): 7.2 min on 16 vCPUs (Intel Xeon)."]}}